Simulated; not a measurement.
{"formula": "BiZnInF6", "space_group": "P312", "property": "Bader charges", "method": {"name": "r²SCAN, with Bader's analysis of the density", "program": "our DFT code", "known_error": "In our tests on over 100 crystals, our DFT code's and VASP's mean charges of an element differed by 0.01 e in the median, and by about 0.3 e at most, in perchlorates, where our DFT code's match a calculation with all the electrons."}, "notes": ["A Bader charge is not an oxidation state: in a salt it's usually smaller, and in an alloy it also counts how the atoms share the space.", "Our own script averages the atoms' charges, and gives any maximum of the density on a bond between two like atoms of a non-metal or metalloid to those atoms.", "The values leave out spin–orbit coupling.", "The remaining notes are on the crystal's structure and ground state.", "Without spin–orbit coupling, the gap in r²SCAN of a compound of Pb, Bi or Po can be far wider than the real one, as it is in PbTe and Bi₂Te₃.", "With spin–orbit coupling a gap in r²SCAN is usually too narrow, so it needn't be nearer the real one than the gap without."], "values": {"mean_charges_e": {"Bi": 2.23, "Zn": 1.51, "In": 0.98, "F": -0.79}, "mean_basin_volumes_Å3": {"Bi": 18.5, "Zn": 8.7, "In": 31.0, "F": 17.2}}, "structure": {"cell": {"a": 5.84, "c": 5.622}, "sites": [["Bi", "1a", 0, 0, 0], ["Zn", "1c", "1/3", "2/3", 0], ["In", "1f", "2/3", "1/3", 0.5], ["F", "6l", 0.0571, 0.3625, 0.2019]], "relaxed_in": "r²SCAN", "starting_structure": "a calculated one from the Alexandria database"}, "ground_state": {"method": "r²SCAN", "program": "our DFT code", "energy_above_hull_meV_per_atom": 178, "magnetic_order": "none"}, "notes_on_the_results": {"notes": ["The basins leave out 3% of the cell, where the density is under 0.001 electrons per bohr³."]}, "run_times": {"this_property": ["Our DFT code, r²SCAN single point with Bader charges (9 atoms, 7×7×7 k-mesh): 16 s on 4 vCPUs (AMD EPYC)."]}}